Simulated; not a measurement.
{"formula": "Ba8ZrTi7O24", "space_group": "I4mm", "property": "surface energy and band edges", "of": {"face": "(1 0 3)", "terminations": ["ZrTiO4, with 2 Ba at 0.61 Å beneath it as cut", "2 O, with 2 Ba at 0.99 Å beneath it as cut"]}, "method": {"name": "r²SCAN on a slab", "program": "dft"}, "notes": ["Those differ slightly, which adds to the error of any difference between the runs, and can by itself fail a check.", "The cut isn't flat, but goes round some atoms.", "The slab's two sides differ, so its energy and stress are their means, and any pair of numbers is in the order of the terminations.", "The slab is bare and stoichiometric. A learned potential (PET-OMat) chose its cut.", "The remaining notes are on the crystal's structure and ground state.", "The gap in r²SCAN is typically 20 to 30% too narrow, by our tests."], "caution": "Some of these results are doubtful; see the notes after them.", "structure": {"cell": {"a": 8.01, "c": 16.438}, "sites": [["Ba", "8c", 0.2455, 0.2455, 0], ["Ba", "8c", 0.2481, 0.2481, 0.2528], ["Zr", "2a", 0, 0, 0.6266], ["Ti", "2a", 0, 0, 0.1312], ["Ti", "2a", 0, 0, 0.3795], ["Ti", "2a", 0, 0, 0.8773], ["Ti", "4b", 0, 0.5, 0.1321], ["Ti", "4b", 0, 0.5, 0.381], ["O", "2a", 0, 0, 0.2433], ["O", "2a", 0, 0, 0.4918], ["O", "2a", 0, 0, 0.7503], ["O", "2a", 0, 0, 0.9914], ["O", "4b", 0, 0.5, 0.2431], ["O", "4b", 0, 0.5, 0.4911], ["O", "8d", 0.2487, 0, 0.1222], ["O", "8d", 0.2489, 0, 0.3712], ["O", "8d", 0.2512, 0, 0.8719], ["O", "8d", 0.2592, 0, 0.6199]], "relaxed_in": "r²SCAN", "starting_structure": "an ordered model of a disordered alloy, made by putting other elements into a structure from the Materials Project or the Crystallography Open Database and relaxing it with the learned potential PET-OMat", "slab": {"atoms": 200, "thickness_A": 22.6, "surface_cell": {"a": 8.01, "b": 15.1, "gamma": 105.4}}}, "values": {"mean_surface_energy_J_per_m2": null, "ionisation_energy_eV": null, "electron_affinity_eV": null}, "ground_state": {"method": "r²SCAN", "program": "dft", "energy_above_hull_meV_per_atom": 5, "magnetic_order": "none"}, "notes_on_the_results": {"notes": ["As cut, the slab has an electric field inside, from a polar cut or from charge that passes between its sides, and it wasn't relaxed. Another termination of this face needn't have one. Such a field tilts a slab's levels, and makes its energy depend on its thickness. So its figures are unreliable, and none is given as a value.", "The cut breaks 27.4 Ba–O (2.78 to 2.97 Å), 6.9 Ti–O (2.01 to 2.32 Å) and 1.7 Zr–O (2.08 to 2.22 Å) bonds per nm², for the two new faces together."], "on_the_method": {"known_error": "None applies, since it gives no value."}}, "run_times": {"this_property": ["The learned potential PET-OMat, first guess at the structure, which DFT may not use (40 atoms): 14 s on 4 vCPUs (AMD EPYC).", "The learned potential PET-OMat, screening and relaxations of candidate slabs, 6 runs: from 76 s (at most 128 atoms, 1 face) to 8.7 min (at most 200 atoms, 5 faces) on 16 vCPUs, summing to 23 min.", "r²SCAN single point, 20 runs: from 22 s (120 atoms, 2 k-points, cell with vacuum) to 7.6 min (200 atoms, 9 k-points, cell with vacuum) on 16 vCPUs (AMD EPYC), summing to 62 min.", "r²SCAN single point, 6 runs (40 atoms): from 24 s (3×3×3 k-mesh) to 76 s (54 k-points) on 4 vCPUs (AMD EPYC), summing to 4.6 min.", "r²SCAN single point, 2 runs (200 atoms, 28 k-points, cell with vacuum): 14 to 16 min each on 32 vCPUs (AMD EPYC).", "r²SCAN relaxation in a fixed cell, 4 runs (cell with vacuum): from 39 s (80 atoms, 4 k-points, 6 steps) to 2.5 min (200 atoms, 2 k-points, 8 steps) on 16 vCPUs, summing to 6.7 min.", "r²SCAN single point with band energies, 2 runs (cell with vacuum): 2.7 min (120 atoms, 9 k-points, bands at 10 k-points) and 8.9 min (200 atoms, 6 k-points, bands at 14 k-points) on 16 vCPUs (AMD EPYC).", "r²SCAN single point with band energies (40 atoms, 16 k-points, bands at 1 k-point): 33 s on 4 vCPUs (Intel Xeon).", "HSE06 single point (40 atoms, 16 k-points): 31 s on 16 vCPUs (AMD EPYC).", "HSE06 single point (120 atoms, 2 k-points, cell with vacuum): 54 min on 32 vCPUs (Intel Xeon).", "HSE06 single point (80 atoms, 4 k-points, cell with vacuum): 63 min on 16 vCPUs (AMD EPYC).", "r²SCAN single point, 4 runs (120 atoms, cell with vacuum): from 3.1 min (9 k-points) to 12 min (49 k-points) on 16 vCPUs, summing to 31 min.", "Together these used 98 vCPU-hours.", "These runs were for 9 cuts of its faces together."]}}